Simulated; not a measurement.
{"formula": "RhCu2Au", "space_group": "P4/mmm", "property": "band gap", "method": {"name": "HSE06, without phonons or spin–orbit coupling", "program": "dft", "known_error": "In our tests HSE06 closed several narrow gaps, of up to 0.3 eV, and an optical one of 0.75 eV. A zero can also be false where the real crystal has a lower symmetry."}, "notes": ["The remaining notes are on the crystal's structure and ground state.", "The magnetic orders were compared without spin–orbit coupling, which is strong on Rh, and can change which is lowest."], "caution": "The crystal's structure or ground state is in some doubt; see the notes after the results.", "values": {"band_gap_eV": 0.0}, "structure": {"cell": {"a": 3.036, "c": 5.89}, "sites": [["Rh", "1a", 0, 0, 0], ["Cu", "2h", 0.5, 0.5, 0.2356], ["Au", "1b", 0, 0, 0.5]], "relaxed_in": "r²SCAN", "starting_structure": "a calculated one from the Alexandria database"}, "ground_state": {"method": "r²SCAN", "program": "dft", "energy_above_hull_meV_per_atom": 70, "band_gap_eV": 0.0, "band_gap_with_spin_orbit_eV": 0.0, "magnetic_order": "antiferromagnetic", "kind_of_order_is_decided_in_this_method": false}, "notes_on_the_results": {"notes": ["The remaining notes are on the crystal's structure and ground state.", "The magnetic order is undecided, since the lowest states are too close to rank with confidence. DFT often gives a metal weak moments that the real one lacks, so this one's may not be real."]}, "run_times": {"this_property": ["HSE06 single point with band energies (8 atoms, 243 k-points, bands at 11 k-points, spin-polarised): 82 s on 16 vCPUs (Intel Xeon).", "HSE06 single point (8 atoms, 243 k-points, spin-polarised): 51 s on 16 vCPUs (Intel Xeon).", "Together these used 35 vCPU-minutes."]}}